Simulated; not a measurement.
{"formula": "Cs2BeSiS4", "space_group": "Fddd", "property": "Bader charges", "method": {"name": "r²SCAN+rVV10, with Bader's analysis of the density", "program": "our DFT code", "known_error": "In our tests on over 100 crystals, our DFT code's and VASP's mean charges of an element differed by 0.01 e in the median, and by about 0.3 e at most, in perchlorates, where our DFT code's match a calculation with all the electrons."}, "notes": ["A Bader charge is not an oxidation state: in a salt it's usually smaller, and in an alloy it also counts how the atoms share the space.", "Our own script averages the atoms' charges, and gives any maximum of the density on a bond between two like atoms of a non-metal or metalloid to those atoms.", "The remaining notes are on the crystal's structure and ground state.", "The gap in r²SCAN+rVV10 is typically 20 to 30% too narrow, by our tests."], "values": {"mean_charges_e": {"Cs": 0.84, "Be": 1.68, "Si": 2.72, "S": -1.52}, "mean_basin_volumes_Å3": {"Cs": 37.8, "Be": 2.0, "Si": 5.5, "S": 35.0}}, "structure": {"origin_choice": 2, "cell": {"a": 5.476, "b": 13.379, "c": 24.39}, "sites": [["Cs", "16g", 0.125, 0.125, 0.3013], ["Be", "8a", 0.125, 0.125, 0.125], ["Si", "8b", 0.125, 0.125, 0.625], ["S", "32h", 0.1236, 0.2891, 0.8277]], "relaxed_in": "r²SCAN+rVV10", "starting_structure": "a calculated one from the Alexandria database"}, "ground_state": {"method": "r²SCAN+rVV10", "program": "our DFT code", "energy_above_hull_meV_per_atom": 8, "magnetic_order": "none"}, "notes_on_the_results": {"notes": ["The remaining notes are on the crystal's structure and ground state.", "The crystal lies 8 meV per atom above another structure of this formula, one from our own calculations in space group Fddd too but with its atoms arranged differently."]}, "run_times": {"this_property": ["Our DFT code, r²SCAN+rVV10 single point with Bader charges (16 atoms, 80 k-points): 23 s on 4 vCPUs (AMD EPYC)."]}}